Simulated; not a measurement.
{"formula": "YAu7Ga5", "space_group": "Imm2", "property": "Mössbauer parameters", "of": {"nucleus": "197Au"}, "method": {"name": "r²SCAN", "program": "dft", "known_error": "Those of linear gold(I) were 11 to 38% too small, and those of square-planar gold(III) up to 1.9 mm/s off, most of all where the measured one is near zero."}, "notes": ["Spin–orbit coupling is left out, which can move the gradients at and beside Au. In our tests it moved some heavy elements' by next to nothing, and Bi's in Bi₂Se₃ by over half.", "Where the asymmetry is near 1, the signs and Vzz's axis say little.", "The line was fitted to shifts from −1.47 to +2.45 mm/s, so one outside that range may be further off."], "caution": "Some of these results are doubtful; see the notes after them.", "structure": {"cell": {"a": 5.508, "b": 9.36, "c": 9.024}, "sites": [["Y", "2a", 0, 0, 0], ["Au", "2a", 0, 0, 0.3194], ["Au", "2a", 0, 0, 0.6729], ["Au", "2b", 0, 0.5, 0.2741], ["Au", "4d", 0, 0.3141, 0.5249], ["Au", "4d", 0, 0.3297, -0.002], ["Ga", "2b", 0, 0.5, 0.755], ["Ga", "8e", 0.2432, 0.2557, 0.2614]], "relaxed_in": "r²SCAN", "starting_structure": "a calculated one from the Alexandria database"}, "values": {"sites": {"Au1": {"isomer_shift_mm_per_s": null, "quadrupole_splitting_mm_per_s": 1.87, "Vzz_1e21_V_per_m2": 17.1, "asymmetry": 0.43, "Vzz_axis": "along c (towards a neighbouring Y)"}, "Au2": {"isomer_shift_mm_per_s": null, "quadrupole_splitting_mm_per_s": 1.56, "Vzz_1e21_V_per_m2": 13.0, "asymmetry": 0.92, "Vzz_axis": "along c (towards a neighbouring Y)"}, "Au3": {"isomer_shift_mm_per_s": null, "quadrupole_splitting_mm_per_s": -0.41, "Vzz_1e21_V_per_m2": -3.83, "asymmetry": 0.32, "Vzz_axis": "along c"}, "Au4": {"isomer_shift_mm_per_s": null, "quadrupole_splitting_mm_per_s": 1.33, "Vzz_1e21_V_per_m2": 10.9, "asymmetry": 1.0}, "Au5": {"isomer_shift_mm_per_s": null, "quadrupole_splitting_mm_per_s": -0.8, "Vzz_1e21_V_per_m2": -7.46, "asymmetry": 0.32, "Vzz_axis": "at 32° to its shortest bond (to Ga)"}}}, "ground_state": {"method": "r²SCAN", "program": "dft", "energy_above_hull_meV_per_atom": 97, "magnetic_order": "none"}, "notes_on_the_results": {"notes": ["The parameters are for atoms at rest. Velocities are for the γ ray of 77.3 keV. The splitting has the sign of eQVzz, for the ground level's tabulated quadrupole moment Q of +547 mb (Stone, IAEA, INDC(NDS)-0833, 2021). A site's number counts its element's sites in the structure's order.", "At Au1 the isomer shift comes out as +3.80 mm/s.", "At Au2 the isomer shift comes out as +2.07 mm/s.", "At Au3 the isomer shift comes out as +1.04 mm/s.", "At Au3, a coarser mesh of k-points changes the quadrupole splitting by 0.04 mm/s.", "At Au4 the isomer shift comes out as +2.34 mm/s.", "At Au4 the asymmetry is so near 1 that the quadrupole splitting and Vzz have no sign.", "At Au5 the isomer shift comes out as +2.08 mm/s.", "By Löwdin's projections in the DFT code, Au1's d orbitals hold 9.63 electrons, and dxy + dx²−y² − (dxz + dyz)/2 − dz² is −0.07, with z along the axis of Vzz; Au2's d orbitals hold 9.69 electrons, and dxy + dx²−y² − (dxz + dyz)/2 − dz² is −0.03, with z along the axis of Vzz; Au4's d orbitals hold 9.63 electrons, and dxy + dx²−y² − (dxz + dyz)/2 − dz² is −0.05, with z along the axis of Vzz. These counts move charge from anions to cations, so they compare only between sites with like neighbours, and to about 0.03 electron. A positive imbalance makes Vzz more positive, but uneven p orbitals, which aren't counted, often outweigh it.", "The isomer shift is against a source in Pt, from the density at the nucleus by a straight line that is fitted to the measured shifts of 12 sites. It misses those by nearly a fifth of their range, so the shift isn't given as a value."]}, "run_times": {"this_property": ["r²SCAN single point with electric field gradients (13 atoms, 864 k-points): 81 s on 4 vCPUs (Intel Xeon).", "r²SCAN single point with electric field gradients on a coarser k-mesh as a check (13 atoms, 384 k-points): 2.9 min on 4 vCPUs (Intel Xeon).", "r²SCAN single point (13 atoms, 384 k-points): 56 s on 16 vCPUs (Intel Xeon).", "Together these used 32 vCPU-minutes."]}}